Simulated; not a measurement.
{"series": "Adatoms on Co(0001) with Si in a quarter of its top layer", "what_changes": "the adatom", "about": "These values are gathered from the members' own records, and the series may have further members that aren't given here. A pair of members is compared in the methods that have both. The methods disagree on it if two put it in opposite orders, each by more than any stated margin, and it's otherwise too close to tell if one is within that margin. Signs are counted likewise. A percentage is null where the mean size is within the margin. Agreement between methods doesn't show that they're right.", "quantities": [{"quantity": "barrier for hopping, in the easiest direction, in eV", "methods_and_checks": ["Plane-wave PAW in the DFT code. Sites and paths were searched on a learned potential that was corrected to each member's first method, and were converged in every semilocal one, while any hybrid's values are single points. A barrier for hopping is the highest saddle on the lowest route that was found from the adatom's lowest site to a copy of it, less that site's energy. On flat faces, mostly of metals, r²SCAN+rVV10's barriers have a median error of 26% against 87 measurements, which misses our mark of 20%. No strained, capped, alloyed or partly covered metal was among them."], "members": [{"member": "Co", "RPBE": 0.128, "r²SCAN+rVV10": 0.134}, {"member": "Cu", "RPBE": 0.088, "r²SCAN+rVV10": 0.144}, {"member": "Mo", "RPBE": 0.191, "r²SCAN+rVV10": 0.151}, {"member": "Ru", "RPBE": 0.404, "r²SCAN+rVV10": 0.188}], "agreement": {"margin": 0.02, "r²SCAN+rVV10 against RPBE": {"on_each_member's_sign": {"agree": 4, "disagree": 0}, "on_each_pair's_order": {"agree": 3, "disagree": 0, "too_close_to_tell": 3}, "mean_difference": -0.0485, "mean_absolute_difference_as_percent_of_the_mean_size": 39.2, "mean_absolute_difference_in_changes_between_members_as_percent_of_their_mean_size": 85.3}}}, {"quantity": "adsorption energy, in eV", "methods_and_checks": ["Plane-wave PAW in the DFT code. Sites and paths were searched on a learned potential that was corrected to each member's first method, and were converged in every semilocal one, while any hybrid's values are single points. An adsorption energy is from the clean slab and the free atom, and is negative where the atom binds. Against 26 measured adsorption energies of metal atoms, nearly all on metals, r²SCAN+rVV10's median error is 26% (0.53 eV; always guessing the measured median gives 15%), and it binds too strongly in 21. That misses our mark of 10%."], "members": [{"member": "Co", "RPBE": -3.131, "r²SCAN+rVV10": -3.344}, {"member": "Cu", "RPBE": -2.368, "r²SCAN+rVV10": -3.009}, {"member": "Mo", "RPBE": -3.217, "r²SCAN+rVV10": -2.741}, {"member": "Ru", "RPBE": -4.173, "r²SCAN+rVV10": -4.433}], "agreement": {"margin": 0.02, "r²SCAN+rVV10 against RPBE": {"on_each_member's_sign": {"agree": 4, "disagree": 0}, "on_each_pair's_order": {"agree": 4, "disagree": 2}, "mean_difference": -0.159, "mean_absolute_difference_as_percent_of_the_mean_size": 12.3, "mean_absolute_difference_in_changes_between_members_as_percent_of_their_mean_size": 61.8}}}]}